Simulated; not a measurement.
{"formula": "SrZrWO6", "space_group": "P-31c", "property": "Seebeck coefficient against doping and temperature", "of": {"carriers": "holes"}, "method": {"name": "Boltzmann equation at a constant relaxation time, on HSE06's bands with spin–orbit coupling, as our own script fitted them to its levels and r²SCAN's", "program": "The DFT code and BoltzTraP2 26.3.1", "known_error": "In our only tests with gaps over 1 eV in r²SCAN, on three oxides and TiCoSb, whose gaps reach 2.2 eV, it fell short of all 14 measured coefficients, typically by a third. Our checks add no k-points between the lines that a note describes, so a value can occasionally be off by several times what they show, above all where many bands cross near an edge, as in a supercell."}, "notes": ["Each mass is that of one parabolic band with as many holes and the same conductivity or Seebeck coefficient.", "The values without an axis are for grains of all orientations side by side.", "While one sign of carrier conducts, the coefficient depends on how the relaxation time changes with energy, and not on its length. The second set of values has scattering in proportion to the density of states, which in doped crystals missed measurements by more, nearly always falling short, and sometimes had the wrong sign.", "Doping only moves the Fermi level in the static crystal's bands, which is crude at 10²¹ per cm³. Phonon drag and polarons are left out, and whether the crystal can be so doped or so heated isn't calculated.", "The remaining notes are on the crystal's structure and ground state.", "In a wide-gap oxide of Ti, V, Nb, Ta, Mo or W, the gap in r²SCAN is typically 0 to 15% below the measured edge of absorption, by our tests."], "caution": "Some of these results are doubtful; see the notes after them.", "values": {"net_doping_per_cm3": [1e+18, 1e+19, 1e+20, 1e+21], "seebeck_coefficient_microvolt_per_K": {"300 K": [720, 522, 324, 136], "600 K": [789, 590, 392, 196], "900 K": [831, 632, 434, 237]}, "seebeck_coefficient_with_scattering_by_density_of_states_microvolt_per_K": {"300 K": [670, 472, 275, 88], "600 K": [745, 547, 349, 153], "900 K": [792, 594, 396, 199]}, "seebeck_coefficient_by_axis_microvolt_per_K": {"a": {"300 K": [719, 521, 324, 135], "600 K": [789, 590, 392, 196], "900 K": [834, 636, 438, 241]}, "c": {"300 K": [721, 522, 326, 139], "600 K": [789, 590, 392, 195], "900 K": [null, null, null, null]}}, "conductivity_over_relaxation_time_1e18_per_ohm_m_s": {"300 K": [0.0084, 0.084, 0.83, 7.4], "600 K": [0.0053, 0.053, 0.52, 4.7], "900 K": [0.0036, 0.036, 0.35, 3.3]}, "conductivity_over_relaxation_time_by_axis_1e18_per_ohm_m_s": {"a": {"300 K": [0.0082, 0.082, 0.81, 7.2], "600 K": [0.0051, 0.051, 0.51, 4.5], "900 K": [0.0035, 0.035, 0.34, 3.2]}, "c": {"300 K": [0.0089, 0.089, 0.88, 7.8], "600 K": [0.0057, 0.056, 0.56, 5.0], "900 K": [null, null, null, null]}}, "fermi_level_below_the_valence_band_top_eV": {"300 K": [-0.16, -0.1, -0.04, 0.04], "600 K": [-0.38, -0.26, -0.14, -0.01], "900 K": [-0.62, -0.44, -0.26, -0.08]}, "conductivity_mass_in_electron_masses": {"300 K": [3.3, 3.3, 3.4, 3.8], "600 K": [5.3, 5.3, 5.4, 6.0], "900 K": [7.9, 7.9, 8.0, 8.6]}, "seebeck_mass_in_electron_masses": {"300 K": [5.8, 5.8, 5.7, 5.3], "600 K": [4.9, 4.9, 4.9, 4.6], "900 K": [4.5, 4.5, 4.5, 4.4]}, "highest_power_factor_over_relaxation_time_1e10_W_per_m_K2_s": {"300 K": 15, "600 K": 18, "900 K": 18}, "doping_at_that_power_factor_per_cm3": {"300 K": 6e+20, "600 K": 1e+21, "900 K": 1e+21}, "seebeck_coefficient_at_that_power_factor_microvolt_per_K": {"300 K": 172, "600 K": 196, "900 K": 237}, "gap_of_these_bands_eV": 5.0}, "structure": {"cell": {"a": 5.379, "c": 10.501}, "sites": [["Sr", "2b", 0, 0, 0], ["Zr", "2c", "1/3", "2/3", 0.25], ["W", "2d", "2/3", "1/3", 0.25], ["O", "12i", 0.0231, 0.3895, 0.6465]], "relaxed_in": "r²SCAN", "starting_structure": "a calculated one from the Alexandria database"}, "ground_state": {"method": "r²SCAN", "program": "dft", "energy_above_hull_meV_per_atom": 105, "magnetic_order": "none"}, "notes_on_the_results": {"notes": ["The bands are r²SCAN's, corrected by a fit to HSE06's own levels at 35 k-points. Near the edges the fit misses a point that is left out of it by about 2 meV, on average.", "The bands have a gap of 5.00 eV.", "Within 0.3 eV of their top, the valence bands have maxima at M (3 valleys), at Γ (one valley, 0.05 eV lower), at L (3 valleys, 0.10 eV lower), at Γ (one valley, 0.11 eV lower) and further off at other points. Valleys with a barrier of under 15 meV between them count as one. Where two bands cross, the interpolation can make the crossing look like a valley.", "The sums count the calculated bands' states within 1.2 eV of the band edges, with BoltzTraP2's limit on the Fermi function's argument (fd._FD_XMAX) set to 60. For the second set, our script finds the mean squared velocity at each energy in bins of 0.005 meV, on up to eight randomly shifted k-meshes.", "BoltzTraP2 interpolated the bands from 109 k-points that symmetry leaves distinct, and misses further points near the edges by about 3 meV. The crystal's lattice planes lie up to 10.5 Å apart, so each k-point near a band edge was put on a line of 16 across the zone, at right angles to those planes. As a check, the sums were repeated with lines of half as many, and with a Fourier series that is smoother from one line to the next, each time with other random shifts. That changes the given tables of Seebeck coefficients and conductivities by 5% or less, with a coefficient's size taken as at least 86 μV/K and at most 500. Any that it changes by over 5%, or doesn't give, is null, as is an axis's coefficient wherever its conductivity is. So is any mass or power factor that rests on one, or itself changes by over 10%, or whose best doping isn't settled.", "The highest power factor is sought among the dopings of 10¹⁷ to 10²¹ per cm³ that give the coefficient the carriers' own sign, and leave the Fermi level within 0.5 eV of the gap. At 600 and 900 K it is still rising at one of those limits."]}, "run_times": {"this_property": ["r²SCAN+SOC single point with band energies, 3 runs (18 atoms, 48 k-points): from 19 s (bands at 28 k-points) to 24 s (bands at 35 k-points) on 16 vCPUs (Intel Xeon), summing to 66 s.", "Gaussian-process model of a hybrid's correction to the bands, 3 runs: 1 s each on 4 vCPUs (AMD EPYC), summing to 3 s.", "HSE06+SOC single point with band energies, 2 runs (18 atoms, 18 k-points, light settings): 5.1 min (bands at 11 k-points) and 5.8 min (bands at 18 k-points) on 16 vCPUs (Intel Xeon).", "r²SCAN+SOC single point with band energies (18 atoms, 48 k-points, bands at 84 k-points): 78 s on 16 vCPUs (Intel Xeon).", "BoltzTraP2, band interpolation and Boltzmann transport, 3 runs (18 atoms, 20 bands): from 29 s (109 irreducible k-points) to 32 s (57 irreducible k-points) on 4 vCPUs (AMD EPYC), summing to 93 s.", "BoltzTraP2, band interpolation and search for valleys (18 atoms, 20 bands, 31 irreducible k-points): 2 s on 4 vCPUs (AMD EPYC).", "Together these used 3.7 vCPU-hours."]}}